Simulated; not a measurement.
{"material": "Rh(111) on SiO₂(110) (rutile structure)", "family": "metal films on oxides and halides", "design": {"metal": "Rh(111)", "substrate": "r-SiO2(110)"}, "interface": "Rh(111) on SiO₂(110) (rutile structure)", "metal_structure": "fcc", "model": "A clean film on a clean face, at 0 K. It is strained to a common cell with at least six of its atoms to a layer, and never to a smaller one or a multiple of that, even where the two lattices match, so it usually meets the face at many different sites. The work of adhesion is the work to part them, or twice the metal's surface energy if that is less. The contact angle follows from it by the Young–Dupré equation.", "method": "r²SCAN+rVV10 with PAW at 450 eV, in the DFT code. The learned potential PET-MAD searched for the face's reconstruction and the film's placing, and DFT relaxed the lowest that it found, with the ceramic's lower half held and the film's outer layers rigid. There is no dipole correction. The ceramic's surface energy is the mean for slabs of six and of seven layers, which give 1.68 and 1.69 J/m², by r²SCAN+rVV10, with its own PAW datasets and a smooth cutoff centred on 540 eV. Those two had every atom free, 0.05 eV of smearing and a dipole correction. Each material's crystal, the ceramic's surface energy, the metal's and an insulator's band edges were calculated once beforehand, and aren't among this design's timed runs. The crystals and edges are from the DFT code, and a surface energy whose method isn't given above is from the DFT code.", "check_against_measurements": {"summary": "The work of adhesion was compared with published wetting, mostly read at second hand (Harding 1970, Ogino 1973, Li 1992, Gladkikh 2015, and others). Nearly all is of liquid drops, whose works were divided by 0.78, the median ratio of the liquids' measured tensions to the calculated surface energies. On 46 pairs, changes were 0.73 J/m² off, against 0.84 for predicting none, but changes of substrate alone were no better than predicting none, and Fe, Co and Ni on silica came out about 1 J/m² too low. So the least change is supported only for a change of metal. A single contact angle, fitted to all pairs, does better, at 0.60. Pairs that reacted in the laboratory were left out, though some are allowed here, such as Ti on MgO. The angle was not scored, and the height and the barrier are unchecked. Three pairs that were found later, on Y₂O₃ and BaTiO₃, were missed by 0.4 to 0.6 J/m², and leave those figures nearly as they are. Only 16 of the listed crystals were compared, so the rest are unchecked, as are films of Sb, Bi and compounds.", "properties": {"work of adhesion": {"bar": "missed, with an error in a change of 0.73 J/m² where at most 0.45 was allowed, and 73% of signs right where 80% were needed", "least_change_taken_as_resolved": "0.8 J/m²"}}, "failed": {"a work of adhesion's change between two substrates": "an error in a change of 0.68 J/m², against a bar of 0.45 and 0.60 for predicting no change"}}, "caution": "Some of these results are doubtful; see the notes after them.", "work_of_adhesion_J_per_m2": 1.15, "work_to_part_J_per_m2": 1.15, "work_to_part_before_sides_relax_J_per_m2": 2.14, "work_to_part_by_PET_MAD_J_per_m2": 0.56, "given_back_as_sides_relax_J_per_m2": {"film": 0.09, "ceramic": 0.9}, "contact_angle_degrees": 125, "metal_surface_energy_J_per_m2": 2.67, "ceramic_surface_energy_mean_of_both_faces_J_per_m2": 1.68, "first_layer_above_highest_ceramic_atom_angstrom": 2.0, "first_layer_to_nearest_ceramic_atom": {"Rh–O": {"least_angstrom": 2.13, "mean_angstrom": 2.69, "film_atoms": 15, "film_atoms_near_the_least": 7, "near_means_within_angstrom": 0.35}, "Rh–Si": {"least_angstrom": 2.3, "mean_angstrom": 3.35, "film_atoms": 15, "film_atoms_near_the_least": 1, "near_means_within_angstrom": 0.35}}, "in_the_top_angstrom_of_a_cell_of_the_bare_face": "1 O and 1 Si", "area_angstrom2": 94.5, "film_principal_strains": [0.0631, -0.0461], "angle_as_laid_between_film_shortest_in_plane_bond_and_face_shortest_repeat_degrees": 17.5, "k_mesh": [3, 2, 1], "electron_barrier_with_HSE06_edges_eV": 3.64, "ceramic_HSE06_gap_on_its_mesh_eV": 7.74, "barrier_range_over_the_middle_atoms_eV": 3.5, "barrier_definition": "The bulk's HSE06 conduction edge, lined up on the electrostatic potential at the slab's middle atoms, less the slab's r²SCAN+rVV10 Fermi level. The range is the span of those atoms' line-ups. That span is between single sites of a thin, relaxed slab, and isn't the mean's error. In 173 test designs the innermost atoms alone moved the mean by at most about 0.25 eV.", "bulk_HSE06_and_r2SCAN_edges_seconds_on_16_CPUs": 4, "crystals": ["SiO₂ is indexed in P42/mnm, with a = 4.175 Å, c = 2.668 Å, as DFT relaxed it. It started from the Crystallography Open Database's entry 9005796, which PET-MAD relaxed first."], "structure_relaxed_by_PET_MAD": {"cell_angstrom": [[-5.905, 5.336, 0.0], [-5.905, -10.672, 0.0], [0.0, 0.0, 27.822]], "elements": ["O", "O", "O", "O", "O", "O", "Si", "Si", "Si", "Si", "Si", "Si", "O", "O", "O", "O", "O", "O", "O", "O", "O", "O", "O", "O", "Si", "Si", "Si", "Si", "Si", "Si", "O", "O", "O", "O", "O", "O", "O", "O", "O", "O", "O", "O", "Si", "Si", "Si", "Si", "Si", "Si", "O", "O", "O", "O", "O", "O", "O", "O", "O", "O", "O", "O", "Si", "Si", "Si", "Si", "Si", "Si", "O", "O", "O", "O", "O", "O", "O", "O", "O", "O", "O", "O", "Si", "Si", "Si", "Si", "Si", "Si", "O", "O", "O", "O", "O", "O", "O", "O", "O", "O", "O", "O", "Si", "Si", "Si", "Si", "Si", "Si", "O", "O", "O", "O", "O", "O", "Rh", "Rh", "Rh", "Rh", "Rh", "Rh", "Rh", "Rh", "Rh", "Rh", "Rh", "Rh", "Rh", "Rh", "Rh", "Rh", "Rh", "Rh", "Rh", "Rh", "Rh", "Rh", "Rh", "Rh", "Rh", "Rh", "Rh", "Rh", "Rh", "Rh", "Rh", "Rh", "Rh", "Rh", "Rh", "Rh", "Rh", "Rh", "Rh", "Rh", "Rh", "Rh", "Rh", "Rh", "Rh", "Rh", "Rh", "Rh", "Rh", "Rh", "Rh", "Rh", "Rh", "Rh", "Rh", "Rh", "Rh", "Rh", "Rh", "Rh"], "positions_angstrom": [[-2.952, 2.665, 5.5], [-8.857, -5.339, 5.5], [-8.857, -2.671, 5.5], [-2.952, -0.003, 5.5], [-8.857, -0.003, 5.5], [-2.952, -2.671, 5.5], [-8.857, -6.673, 6.499], [-8.857, -4.005, 6.499], [-8.857, -1.337, 6.499], [-2.952, 1.331, 6.499], [-2.952, -4.005, 6.499], [-2.952, -1.337, 6.499], [-4.816, 4.0, 6.539], [-10.72, -4.004, 6.539], [-4.816, -6.672, 6.539], [-4.816, 1.332, 6.539], [-4.816, -4.004, 6.539], [-4.816, -1.336, 6.539], [-6.993, -6.672, 6.538], [-6.993, -4.004, 6.538], [-6.993, -1.336, 6.538], [-6.993, -9.34, 6.538], [-6.993, 1.332, 6.538], [-1.088, -1.336, 6.538], [-5.904, -8.006, 6.781], [-5.904, -5.338, 6.781], [-5.904, -2.67, 6.781], [-5.904, 5.334, 6.781], [-5.904, -0.002, 6.781], [-5.904, 2.666, 6.781], [-2.952, 2.667, 7.809], [-8.857, -5.337, 7.809], [-8.857, -2.669, 7.809], [-2.952, -0.001, 7.809], [-8.857, -0.001, 7.809], [-2.952, -2.669, 7.809], [-5.905, -8.004, 8.478], [-5.905, -5.336, 8.478], [-5.905, -2.668, 8.478], [-5.905, 5.335, 8.478], [-5.905, -0.001, 8.478], [-5.905, 2.667, 8.478], [-5.905, -6.67, 9.617], [-5.905, -4.002, 9.617], [-5.905, -1.334, 9.617], [-5.905, -9.338, 9.617], [-5.905, 1.334, 9.617], [-5.905, 4.002, 9.617], [-7.711, -6.67, 9.617], [-7.711, -4.002, 9.617], [-7.711, -1.334, 9.617], [-1.806, 1.334, 9.617], [-7.711, 1.334, 9.617], [-1.806, -1.334, 9.617], [-10.004, -6.67, 9.617], [-10.004, -4.002, 9.617], [-4.099, -6.67, 9.617], [-4.099, 1.334, 9.617], [-4.099, -4.002, 9.617], [-4.099, -1.334, 9.617], [-2.952, 2.668, 9.617], [-8.857, -5.336, 9.617], [-8.857, -2.668, 9.617], [-2.952, 0.0, 9.617], [-2.952, -5.336, 9.617], [-2.952, -2.668, 9.617], [-5.901, -8.007, 10.777], [-5.903, -5.355, 10.775], [-5.905, -2.668, 10.71], [-5.904, 5.335, 10.78], [-5.908, 0.02, 10.776], [-5.909, 2.671, 10.776], [-2.954, 2.669, 11.456], [-8.856, -5.342, 11.47], [-8.865, -2.672, 11.494], [-2.956, 0.009, 11.467], [-8.857, 0.001, 11.495], [-2.945, -2.66, 11.484], [-8.853, -6.677, 12.666], [-8.824, -4.014, 12.682], [-8.828, -1.334, 12.705], [-2.951, 1.347, 12.663], [-2.984, -3.998, 12.695], [-2.988, -1.316, 12.669], [-4.805, 3.99, 12.693], [-10.707, -4.006, 12.716], [-4.803, -6.668, 12.73], [-4.803, 1.34, 12.694], [-4.796, -4.018, 12.761], [-4.796, -1.29, 12.77], [-7.006, -6.671, 12.689], [-7.018, -4.043, 12.774], [-7.017, -1.312, 12.77], [-7.003, -9.326, 12.687], [-7.008, 1.338, 12.729], [-1.102, -1.326, 12.716], [-5.894, -7.994, 12.48], [-5.9, -5.301, 12.456], [-5.906, -2.666, 13.304], [-5.903, 5.337, 12.489], [-5.912, -0.031, 12.457], [-5.915, 2.662, 12.478], [-2.94, 2.667, 13.75], [-8.903, -5.378, 13.757], [-8.858, -2.7, 13.781], [-2.911, 0.04, 13.749], [-8.86, 0.009, 13.803], [-2.961, -2.628, 13.761], [-6.76, -5.14, 15.849], [-8.686, -3.262, 15.878], [-9.465, -5.783, 15.835], [-10.257, -8.343, 15.849], [-11.053, -10.883, 15.859], [-5.909, -2.689, 15.621], [-10.852, -1.684, 15.855], [-11.539, -4.134, 15.798], [-12.213, -6.598, 15.822], [-12.901, -9.06, 15.881], [-7.804, -0.827, 15.911], [-7.581, -7.683, 15.812], [-8.338, -10.263, 15.811], [-15.037, -7.475, 15.825], [-9.998, 0.723, 15.844], [-5.488, -4.205, 17.956], [-7.402, -2.368, 17.973], [-8.293, -4.809, 17.993], [-9.07, -7.34, 18.005], [-9.824, -9.876, 18.0], [-10.592, -12.39, 17.972], [-9.461, -0.675, 17.998], [-10.306, -3.118, 17.996], [-11.021, -5.602, 17.963], [-11.758, -8.088, 17.981], [-12.545, -10.572, 18.018], [-6.399, -6.701, 17.958], [-13.062, -3.882, 17.944], [-13.811, -6.374, 17.97], [-14.586, -8.863, 17.997], [-4.316, -3.181, 20.135], [-6.284, -1.402, 20.135], [-7.072, -3.892, 20.135], [-7.859, -6.382, 20.135], [-8.646, -8.872, 20.135], [-9.434, -11.362, 20.135], [-8.253, 0.376, 20.135], [-9.04, -2.114, 20.135], [-9.827, -4.604, 20.135], [-10.615, -7.094, 20.135], [-11.402, -9.584, 20.135], [-11.008, -0.335, 20.135], [-11.796, -2.825, 20.135], [-12.583, -5.315, 20.135], [-13.37, -7.805, 20.135], [-6.678, -5.315, 22.322], [-8.646, -3.536, 22.322], [-9.434, -6.026, 22.322], [-10.221, -8.516, 22.322], [-11.008, -11.007, 22.322], [-5.891, -2.825, 22.322], [-10.615, -1.758, 22.322], [-11.402, -4.248, 22.322], [-12.189, -6.738, 22.322], [-12.977, -9.228, 22.322], [-7.859, -1.046, 22.322], [-7.465, -7.805, 22.322], [-8.253, -10.295, 22.322], [-14.945, -7.449, 22.322], [-9.827, 0.732, 22.322]]}, "structure_relaxed_by_DFT": {"cell_angstrom": [[-5.905, 5.336, 0.0], [-5.905, -10.672, 0.0], [0.0, 0.0, 27.822]], "elements": ["O", "O", "O", "O", "O", "O", "Si", "Si", "Si", "Si", "Si", "Si", "O", "O", "O", "O", "O", "O", "O", "O", "O", "O", "O", "O", "Si", "Si", "Si", "Si", "Si", "Si", "O", "O", "O", "O", "O", "O", "O", "O", "O", "O", "O", "O", "Si", "Si", "Si", "Si", "Si", "Si", "O", "O", "O", "O", "O", "O", "O", "O", "O", "O", "O", "O", "Si", "Si", "Si", "Si", "Si", "Si", "O", "O", "O", "O", "O", "O", "O", "O", "O", "O", "O", "O", "Si", "Si", "Si", "Si", "Si", "Si", "O", "O", "O", "O", "O", "O", "O", "O", "O", "O", "O", "O", "Si", "Si", "Si", "Si", "Si", "Si", "O", "O", "O", "O", "O", "O", "Rh", "Rh", "Rh", "Rh", "Rh", "Rh", "Rh", "Rh", "Rh", "Rh", "Rh", "Rh", "Rh", "Rh", "Rh", "Rh", "Rh", "Rh", "Rh", "Rh", "Rh", "Rh", "Rh", "Rh", "Rh", "Rh", "Rh", "Rh", "Rh", "Rh", "Rh", "Rh", "Rh", "Rh", "Rh", "Rh", "Rh", "Rh", "Rh", "Rh", "Rh", "Rh", "Rh", "Rh", "Rh", "Rh", "Rh", "Rh", "Rh", "Rh", "Rh", "Rh", "Rh", "Rh", "Rh", "Rh", "Rh", "Rh", "Rh", "Rh"], "positions_angstrom": [[-2.952, 2.665, 5.5], [-8.857, -5.339, 5.5], [-8.857, -2.671, 5.5], [-2.952, -0.003, 5.5], [-8.857, -0.003, 5.5], [-2.952, -2.671, 5.5], [-8.857, -6.673, 6.499], [-8.857, -4.005, 6.499], [-8.857, -1.337, 6.499], [-2.952, 1.331, 6.499], [-2.952, -4.005, 6.499], [-2.952, -1.337, 6.499], [-4.816, 4.0, 6.539], [-10.72, -4.004, 6.539], [-4.816, -6.672, 6.539], [-4.816, 1.332, 6.539], [-4.816, -4.004, 6.539], [-4.816, -1.336, 6.539], [-6.993, -6.672, 6.538], [-6.993, -4.004, 6.538], [-6.993, -1.336, 6.538], [-6.993, -9.34, 6.538], [-6.993, 1.332, 6.538], [-1.088, -1.336, 6.538], [-5.904, -8.006, 6.781], [-5.904, -5.338, 6.781], [-5.904, -2.67, 6.781], [-5.904, 5.334, 6.781], [-5.904, -0.002, 6.781], [-5.904, 2.666, 6.781], [-2.952, 2.667, 7.809], [-8.857, -5.337, 7.809], [-8.857, -2.669, 7.809], [-2.952, -0.001, 7.809], [-8.857, -0.001, 7.809], [-2.952, -2.669, 7.809], [-5.905, -8.004, 8.478], [-5.905, -5.336, 8.478], [-5.905, -2.668, 8.478], [-5.905, 5.335, 8.478], [-5.905, -0.001, 8.478], [-5.905, 2.667, 8.478], [-5.905, -6.67, 9.617], [-5.905, -4.002, 9.617], [-5.905, -1.334, 9.617], [-5.905, -9.338, 9.617], [-5.905, 1.334, 9.617], [-5.905, 4.002, 9.617], [-7.711, -6.67, 9.617], [-7.711, -4.002, 9.617], [-7.711, -1.334, 9.617], [-1.806, 1.334, 9.617], [-7.711, 1.334, 9.617], [-1.806, -1.334, 9.617], [-10.004, -6.67, 9.617], [-10.004, -4.002, 9.617], [-4.099, -6.67, 9.617], [-4.099, 1.334, 9.617], [-4.099, -4.002, 9.617], [-4.099, -1.334, 9.617], [-2.952, 2.668, 9.617], [-8.857, -5.336, 9.617], [-8.857, -2.668, 9.617], [-2.952, 0.0, 9.617], [-2.952, -5.336, 9.617], [-2.952, -2.668, 9.617], [-5.9, -8.003, 10.76], [-5.903, -5.351, 10.756], [-5.906, -2.667, 10.701], [-5.904, 5.336, 10.765], [-5.908, 0.016, 10.758], [-5.909, 2.668, 10.76], [-2.954, 2.668, 11.427], [-8.855, -5.342, 11.434], [-8.862, -2.67, 11.454], [-2.958, 0.008, 11.43], [-8.858, 0.0, 11.459], [-2.949, -2.664, 11.444], [-8.86, -6.677, 12.641], [-8.829, -4.015, 12.652], [-8.831, -1.336, 12.675], [-2.948, 1.344, 12.639], [-2.987, -3.998, 12.666], [-2.985, -1.318, 12.64], [-4.799, 3.987, 12.64], [-10.7, -4.003, 12.659], [-4.797, -6.665, 12.683], [-4.798, 1.337, 12.653], [-4.792, -4.021, 12.717], [-4.79, -1.293, 12.722], [-7.013, -6.669, 12.647], [-7.026, -4.042, 12.725], [-7.025, -1.31, 12.728], [-7.012, -9.323, 12.633], [-7.016, 1.332, 12.682], [-1.112, -1.332, 12.656], [-5.896, -7.994, 12.49], [-5.903, -5.301, 12.454], [-5.908, -2.667, 13.283], [-5.905, 5.336, 12.509], [-5.912, -0.032, 12.456], [-5.916, 2.66, 12.488], [-2.942, 2.668, 13.723], [-8.908, -5.374, 13.716], [-8.863, -2.699, 13.733], [-2.905, 0.037, 13.705], [-8.865, 0.006, 13.769], [-2.956, -2.633, 13.715], [-6.764, -5.161, 15.804], [-8.693, -3.255, 15.814], [-9.482, -5.79, 15.774], [-10.273, -8.362, 15.775], [-11.063, -10.889, 15.806], [-5.912, -2.701, 15.588], [-10.88, -1.698, 15.796], [-11.553, -4.147, 15.751], [-12.182, -6.603, 15.767], [-12.87, -9.05, 15.815], [-7.783, -0.816, 15.826], [-7.581, -7.691, 15.749], [-8.322, -10.26, 15.766], [-15.034, -7.478, 15.775], [-9.995, 0.706, 15.77], [-5.48, -4.204, 17.899], [-7.419, -2.386, 17.916], [-8.3, -4.832, 17.933], [-9.065, -7.356, 17.934], [-9.823, -9.883, 17.93], [-10.591, -12.384, 17.908], [-9.439, -0.67, 17.917], [-10.286, -3.114, 17.928], [-11.011, -5.595, 17.91], [-11.758, -8.09, 17.925], [-12.563, -10.584, 17.962], [-6.386, -6.692, 17.908], [-13.055, -3.872, 17.897], [-13.806, -6.371, 17.914], [-14.579, -8.856, 17.934], [-4.31, -3.182, 20.054], [-6.278, -1.404, 20.054], [-7.066, -3.894, 20.054], [-7.853, -6.384, 20.054], [-8.64, -8.874, 20.054], [-9.428, -11.364, 20.054], [-8.247, 0.375, 20.054], [-9.034, -2.115, 20.054], [-9.821, -4.605, 20.054], [-10.609, -7.095, 20.054], [-11.396, -9.585, 20.054], [-11.002, -0.337, 20.054], [-11.79, -2.827, 20.054], [-12.577, -5.317, 20.054], [-13.364, -7.807, 20.054], [-6.672, -5.317, 22.241], [-8.64, -3.538, 22.241], [-9.428, -6.028, 22.241], [-10.215, -8.518, 22.241], [-11.002, -11.008, 22.241], [-5.885, -2.827, 22.241], [-10.609, -1.76, 22.241], [-11.396, -4.25, 22.241], [-12.183, -6.74, 22.241], [-12.971, -9.23, 22.241], [-7.853, -1.048, 22.241], [-7.459, -7.807, 22.241], [-8.247, -10.297, 22.241], [-14.939, -7.451, 22.241], [-9.821, 0.73, 22.241]]}, "notes_on_the_results": {"warnings": ["The film lies on a thinner slab than the surface energy is for, and wasn't tried on a thicker one."]}, "run_times": ["search of a film's placings with PET-MAD (168 atoms): 129 s on 16 vCPUs (AMD EPYC).", "r²SCAN+rVV10 relaxation of a slab, 5 runs (60 to 168 atoms): 54 to 580 s each on 16 vCPUs (AMD EPYC, Intel Xeon).", "r²SCAN+rVV10 levels of a slab (168 atoms): 119 s on 16 vCPUs (AMD EPYC)."]}